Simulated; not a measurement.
{"material": "amorphous As₄₅In₁₅Se₄₀", "family": "infrared chalcogenide glasses", "design": {"base": "As", "second": "Se", "second_percent": 40, "third": "In", "third_percent": 15, "fourth": null, "fourth_percent": 0}, "nominal_atomic_percent": {"As": 45.0, "In": 15.0, "Se": 40.0}, "method": "One cell of this glass, which learned potentials quenched from the melt and DFT then relaxed. One cell's values scatter about the glass's. The melts were cooled under a load, which was chosen to bring six trial glasses near their measured densities. So fast a quench leaves more disorder than a real glass has, and the composition may really crystallise or unmix. VASP then calculated the cells in r²SCAN+rVV10 at one k-point, without spin. A cell counts as relaxed if no force is over 0.15 eV/Å. A learned potential proposes how the ions follow a strain or a field, and directions in which it slides are pinned. That can leave one cell's modulus a fifth too high. The moduli are Voigt's averages, an upper bound. Neighbours are counted within 0.4 Å of the sum of their covalent radii but not across four-membered rings, and their means are over the atoms. The mean bond length averages each kind of bond's median. The formation energy is from the elements' crystals and molecules, whose runs had their own cutoff and k-meshes, with no correction. The electrons' responses are plain r²SCAN's. The spectrum is of independent electrons on a finer mesh, with the empty bands raised by HSE06's shift. Tauc's line is fitted where α is 100,000 to 400,000 per cm. The index is at 1550 nm, from that spectrum alone. The index leaves out the defects' absorption, below the Tauc gap or under 0.25 eV in r²SCAN. A nearly gapless cell's index can be a fifth from the others'.", "check_against_measurements": {"summary": "Against measurements on chalcogenide films and glasses, this method's mean error, and its root-mean-square error in a change, were: density 3% low and 4% (32 cases, and 1 with no value); Young's modulus 14% low and 20% (32 cases); index 7% high and 11% (18 cases); dielectric constant κ 4% high and 24% (8 cases, and 2 with no value); Tauc gap 22% low and 29% (27 cases). Over amorphous materials of all sorts, they were 1% high and 2% for 50 bond lengths, and 1% high and 13% for 53 coordination numbers. Between like materials the Tauc gap did no better than predicting no change. There were too few cases to judge dielectric constant κ. No formation energy or thermal conductivity was compared.", "properties": {"density": {"bar": "met", "least_change_taken_as_resolved": "10%"}, "Young's modulus": {"bar": "missed, with an error in a change of 20%, against a bar of 13% and 44% for predicting no change", "least_change_taken_as_resolved": "22%"}, "refractive index": {"bar": "missed, with an error in a change of 11%, against a bar of 3.5% and 22% for predicting no change", "least_change_taken_as_resolved": "13%"}, "mean bond length": {"bar": "missed, with an error in a change of 2.7% among films, against a bar of 2% and 22% for predicting no change", "least_change_taken_as_resolved": "4%"}, "mean coordination number": {"bar": "missed, with an error in a change of 13% (15% among films), against a bar of 10% and 69% for predicting no change", "least_change_taken_as_resolved": "17%"}}, "failed": {"Tauc gap, between like materials": "an error in a change of 29%, against a bar of 9% and 24% for predicting no change"}}, "atoms_in_the_cell": {"As": 45, "In": 15, "Se": 40}, "density_g_per_cm3": 4.899, "youngs_modulus_gpa": 21.875, "mean_coordination": 3.16, "mean_bond_length_angstrom": 2.575, "formation_energy_ev_per_atom": -0.183, "bulk_modulus_gpa": 19.514, "shear_modulus_gpa": 8.329, "failures": [], "structure_from_the_learned_potential": {"cubic_cell_side_angstrom": 14.051, "positions_angstrom": {"As": [[7.178, 10.918, 8.248], [5.776, 8.819, 7.887], [2.964, 3.361, 9.215], [8.775, 0.345, 14.05], [9.613, 4.736, 8.192], [13.564, 9.761, 5.527], [10.843, 1.539, 5.114], [7.042, 6.829, 7.16], [8.017, 10.998, 3.74], [5.691, 13.082, 12.634], [7.213, 10.495, 10.686], [3.684, 2.306, 12.603], [12.384, 8.893, 7.507], [1.754, 13.41, 12.288], [11.349, 7.138, 6.079], [3.75, 1.528, 7.778], [5.075, 14.012, 0.775], [5.806, 8.454, 10.327], [11.437, 10.715, 4.674], [7.075, 1.088, 12.395], [2.455, 13.075, 1.889], [10.411, 8.501, 4.272], [10.979, 6.844, 1.228], [7.291, 13.727, 1.865], [8.421, 9.23, 5.449], [6.05, 3.586, 5.698], [5.592, 10.602, 3.219], [5.592, 7.531, 1.715], [2.013, 5.9, 8.437], [8.608, 6.269, 0.757], [2.072, 11.652, 13.925], [7.287, 7.171, 4.726], [3.197, 7.675, 1.189], [11.931, 12.817, 7.147], [5.198, 8.261, 4.043], [10.647, 10.671, 7.091], [3.899, 0.158, 11.402], [0.542, 1.223, 13.373], [2.952, 5.17, 1.512], [0.097, 11.816, 6.698], [1.785, 1.356, 1.419], [4.9, 3.311, 10.752], [5.607, 2.248, 0.051], [10.372, 9.278, 1.095], [3.725, 2.669, 5.59]], "In": [[13.367, 1.023, 2.48], [10.032, 1.813, 10.067], [2.188, 13.119, 5.296], [10.122, 5.071, 11.832], [2.496, 7.616, 4.645], [3.275, 10.232, 7.959], [13.059, 4.098, 9.487], [12.403, 4.396, 3.773], [9.801, 2.52, 1.966], [10.62, 8.827, 12.554], [0.822, 13.7, 9.681], [6.175, 13.834, 6.317], [10.491, 12.095, 11.145], [2.293, 6.015, 12.242], [13.452, 11.442, 13.948]], "Se": [[13.192, 6.697, 4.566], [12.005, 6.577, 13.09], [3.83, 9.808, 10.505], [9.45, 12.161, 13.597], [8.775, 13.656, 9.905], [2.916, 8.448, 13.061], [10.871, 0.214, 3.049], [11.091, 6.147, 9.469], [1.99, 9.123, 2.579], [7.387, 1.813, 2.885], [4.746, 5.538, 11.564], [8.294, 12.752, 5.344], [1.136, 2.361, 10.375], [7.035, 2.086, 7.268], [5.362, 12.483, 8.425], [12.252, 13.66, 9.41], [1.027, 4.926, 0.175], [8.314, 3.911, 10.098], [0.543, 6.357, 10.343], [3.574, 10.968, 5.5], [12.588, 10.511, 11.65], [2.13, 5.168, 3.744], [8.328, 7.158, 12.62], [9.469, 9.679, 10.26], [4.345, 0.598, 4.503], [0.439, 12.632, 3.397], [12.599, 9.851, 1.721], [11.138, 2.847, 7.89], [12.282, 3.391, 1.387], [8.747, 4.022, 13.974], [6.428, 9.661, 1.081], [13.198, 2.153, 5.045], [5.128, 5.319, 7.176], [0.407, 4.642, 7.263], [1.759, 8.097, 7.07], [9.907, 3.777, 4.457], [11.819, 2.917, 11.631], [12.63, 13.945, 13.857], [1.527, 0.753, 7.257], [0.845, 11.115, 8.865]]}}, "structure_relaxed_by_dft": {"cubic_cell_side_angstrom": 14.09, "positions_angstrom": {"As": [[7.113, 10.846, 8.267], [5.617, 8.777, 8.127], [2.934, 3.455, 9.202], [8.742, 0.286, 0.074], [9.613, 4.836, 8.141], [13.643, 9.856, 5.424], [10.902, 1.537, 5.08], [7.023, 6.854, 7.376], [7.975, 10.847, 3.971], [5.713, 13.197, 12.634], [7.236, 10.654, 10.737], [3.716, 2.394, 12.665], [12.602, 8.912, 7.444], [1.803, 13.536, 12.238], [11.532, 7.127, 6.065], [3.819, 1.514, 7.944], [5.067, 0.022, 0.744], [5.741, 8.618, 10.606], [11.429, 10.756, 4.698], [7.13, 1.156, 12.458], [2.514, 13.062, 1.792], [10.389, 8.522, 4.371], [11.028, 6.818, 1.149], [7.234, 13.678, 1.926], [8.451, 9.147, 5.731], [6.086, 3.645, 5.816], [5.572, 10.428, 3.396], [5.655, 7.345, 1.947], [1.885, 6.19, 8.451], [8.606, 6.323, 0.728], [2.163, 11.717, 13.812], [7.289, 7.145, 4.943], [3.264, 7.51, 1.353], [11.992, 12.846, 7.102], [5.117, 8.115, 4.262], [10.771, 10.677, 7.122], [3.946, 0.29, 11.389], [0.575, 1.27, 13.374], [2.906, 5.002, 1.343], [0.152, 11.872, 6.67], [1.834, 1.317, 1.379], [4.857, 3.438, 10.777], [5.675, 2.319, 0.081], [10.558, 9.282, 1.171], [3.765, 2.706, 5.771]], "In": [[13.452, 0.939, 2.455], [10.086, 1.874, 9.967], [2.259, 13.191, 5.272], [10.08, 5.137, 11.805], [1.662, 7.064, 4.649], [3.416, 10.591, 8.071], [13.082, 4.222, 9.497], [12.508, 4.313, 3.648], [9.86, 2.426, 1.84], [10.63, 8.927, 12.612], [0.819, 13.739, 9.697], [6.181, 13.877, 6.277], [10.552, 12.19, 11.132], [2.168, 6.184, 12.228], [13.574, 11.442, 13.918]], "Se": [[13.082, 6.826, 4.16], [12.017, 6.631, 13.04], [3.709, 9.883, 10.633], [9.544, 12.216, 13.625], [8.777, 13.773, 9.966], [3.044, 8.442, 13.326], [10.96, 0.139, 3.064], [11.075, 6.253, 9.432], [2.067, 8.895, 2.822], [7.479, 1.72, 2.934], [4.633, 5.666, 11.581], [8.314, 12.761, 5.362], [1.069, 2.502, 10.363], [7.21, 2.038, 7.184], [5.409, 12.589, 8.478], [12.294, 13.769, 9.345], [0.915, 4.984, 0.087], [8.317, 3.971, 10.013], [0.395, 6.647, 10.355], [3.607, 10.997, 5.511], [12.641, 10.561, 11.612], [2.226, 4.71, 3.612], [8.317, 7.218, 12.635], [9.459, 9.773, 10.296], [4.35, 0.703, 4.5], [0.495, 12.631, 3.384], [12.883, 9.704, 1.605], [11.184, 2.971, 7.805], [12.37, 3.279, 1.273], [8.75, 4.074, 13.99], [6.475, 9.465, 1.259], [13.292, 2.159, 5.017], [5.196, 5.229, 7.447], [0.304, 4.894, 7.247], [1.823, 8.187, 6.997], [9.989, 3.75, 4.325], [11.807, 2.992, 11.607], [12.726, 13.958, 13.854], [1.616, 0.742, 7.33], [0.866, 11.131, 8.845]]}}, "run_times": ["melt and quench on a learned NEP in LAMMPS, and an anneal on PET-MAD-S 1.6, 6 runs (100 atoms): 1,106 to 1,192 s each on 4 vCPUs (AMD EPYC).", "r²SCAN+rVV10 relaxation in VASP, 6 runs (100 atoms): 365 to 1,096 s each on 16 vCPUs (AMD EPYC).", "r²SCAN response to a field in VASP, 4 runs (100 atoms): 1,203 to 2,266 s each on 16 vCPUs (AMD EPYC, Intel Xeon).", "r²SCAN+rVV10 force constants in VASP, 4 runs (100 atoms): 610 to 704 s each on 16 vCPUs (AMD EPYC).", "r²SCAN+rVV10 elastic constants in VASP, 6 runs (100 atoms): 802 to 1,045 s each on 16 vCPUs (AMD EPYC, Intel Xeon).", "HSE06 levels in VASP, 4 runs (100 atoms): 132 to 209 s each on 16 vCPUs (AMD EPYC, Intel Xeon).", "r²SCAN optical spectrum in VASP, 4 runs (100 atoms): 461 to 568 s each on 16 vCPUs (AMD EPYC, Intel Xeon)."]}